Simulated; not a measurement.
{"formula": "Cs3CoCl5", "space_group": "I4/mcm", "property": "band gap and magnetic moments under pressure", "method": {"name": "r²SCAN+U+rVV10 (U = 2.3 eV on Co), from cells of slightly less and more volume with the shape and atoms relaxed, at 0 K", "program": "dft", "known_error": "In our tests of r²SCAN on nine mostly stiff crystals without moments, the gap's dE/d ln V was on average 1.0 eV from the measured one and its dE/dP 7 meV per GPa, though a soft crystal's error per GPa can be many times that, and those tests say nothing of a magnet's slopes."}, "notes": ["The remaining notes are on the crystal's structure and ground state.", "In our tests on five chlorides and bromides, the gap in r²SCAN with a U was up to 1.5 eV too narrow.", "r²SCAN+U+rVV10 can choose the wrong magnetic order, or give one to a crystal that really has none."], "caution": "Some of these results are doubtful; see the notes after them.", "values": {"gap_slope_with_pressure_meV_per_GPa": -56.3, "gap_slope_with_log_volume_eV": 0.94, "least_direct_gap_slope_with_log_volume_eV": 0.91, "log_moment_slope_with_log_volume": 0.0, "hydrostatic_bulk_modulus_GPa": 16.6}, "structure": {"cell": {"a": 9.081, "c": 14.465}, "sites": [["Cs", "4a", 0, 0, 0.25], ["Cs", "8h", 0.1609, 0.6609, 0], ["Co", "4b", 0, 0.5, 0.25], ["Cl", "4c", 0, 0, 0], ["Cl", "16l", 0.1429, 0.6429, 0.3423]], "relaxed_in": "r²SCAN+U+rVV10 (U = 2.3 eV on Co)", "starting_structure": "a measured one from the Crystallography Open Database"}, "ground_state": {"method": "r²SCAN+U+rVV10", "program": "dft", "energy_above_hull_meV_per_atom": 0, "band_gap_eV": 3.59, "magnetic_order": "ferromagnetic", "kind_of_order_is_decided_in_this_method": false}, "notes_on_the_results": {"notes": ["With 2% less and more volume (steps of 0.02 in ln V), and the shape and atoms relaxed, in the same magnetic order, the pressure changes by +0.35 and −0.31 GPa, which is a bulk modulus of 16.6 GPa. Each 1% of volume changes a by 0.38% and c by 0.23%.", "The r²SCAN+U+rVV10 gap changes by −19 meV when squeezed and by +18 meV when stretched, so dE/d ln V is 0.94 eV and dE/dP is −56.3 meV per GPa.", "The least direct gap changes by −19 meV when squeezed and by +18 meV when stretched, so its dE/d ln V is 0.91 eV and its dE/dP is −54.8 meV per GPa.", "The integral of the spin density's size, which is 0.34 μB per atom, changes by 0.00% when squeezed and by 0.00% when stretched, so d ln m/d ln V is 0.00. The net moment doesn't change.", "A slope of under 1 eV in the volume is within the method's error, so even its sign is unsure.", "The remaining notes are on the crystal's structure and ground state.", "The magnetic order is undecided, since the lowest states are too close to rank with confidence.", "The gap depends on the order: in r²SCAN+U+rVV10 and on the same k-points, another state, with opposed spins and no net moment, has a gap that is 0.09 eV wider."]}, "run_times": {"this_property": ["r²SCAN+U+rVV10 relaxation in a fixed cell, 5 runs (18 atoms, 75 k-points, spin-polarised): from 17 s (1 step) to 53 s (2 steps) on 16 vCPUs, summing to 2.2 min.", "r²SCAN+U+rVV10 single point with band energies, 3 runs (18 atoms, 75 k-points, bands at 17 k-points, spin-polarised): 18 to 25 s each on 16 vCPUs (AMD EPYC), summing to 61 s.", "Together these used 51 vCPU-minutes."]}}